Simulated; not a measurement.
{"formula": "Ag2TiO3", "space_group": "C2/c", "property": "surface energy and band edges", "of": {"face": "(1 1 0)", "termination": "half a plane of Ag, with O at 0.43 Å beneath it as cut"}, "method": {"name": "r²SCAN on a slab, with HSE06 for the band edges that are marked so", "program": "dft", "known_error": "In our tests on ten faces, ionisation energies were on average 0.4 eV off in HSE06 and 0.8 in r²SCAN, and up to 1.1 and 1.7 too low (MgO), and seven faces' affinities 0.3 and 0.4 eV off on average, and up to 0.9 and 1.2; the surface energy is untested."}, "notes": ["The band edges are the crystal's own, and leave out the face's states in the gap.", "The cut leaves half of one plane on each side, and a face that ends in a whole plane can have very different values.", "The cut breaks 13.1 Ag–O (2.09 to 2.35 Å) bonds per nm², besides 15.3 Ag–Ag (2.89 to 3.10 Å) contacts, for the two new faces together.", "The slab is bare and stoichiometric. A learned potential (PET-OMat) chose its cut and starting positions, from which r²SCAN relaxed it, with its middle held. A reconstruction may have been missed.", "The remaining notes are on the crystal's structure and ground state.", "r²SCAN puts Cu's and Ag's filled d levels too high, so such a compound's gap is typically 0.8 to 1.5 eV too narrow, and can close."], "values": {"surface_energy_J_per_m2": 0.76, "ionisation_energy_eV": 5.66, "electron_affinity_eV": 4.0, "ionisation_energy_hse06_eV": 6.19, "electron_affinity_hse06_eV": 3.54, "gap_at_face_eV": 1.42, "empty_surface_states_below_conduction_bottom_eV": 0.24, "tensile_surface_stress_averaged_over_directions_N_per_m": 0.2, "outer_atoms_move_out_from_slab_middle_A": {"Ag": -0.36}}, "structure": {"cell": {"a": 17.148, "b": 7.708, "c": 5.001, "beta": 104.95}, "sites": [["Ag", "8f", 0.0945, 0.0939, 0.0846], ["Ag", "8f", 0.2498, 0.3721, 0.2346], ["Ti", "8f", 0.0767, 0.3785, 0.6191], ["O", "4e", 0, 0.4265, 0.25], ["O", "4e", 0, 0.7653, 0.25], ["O", "8f", 0.134, 0.1945, 0.5372], ["O", "8f", 0.1352, 0.4314, 0.9892]], "relaxed_in": "r²SCAN", "starting_structure": "a measured one from the Crystallography Open Database", "slab": {"atoms": 72, "thickness_A": 21.0, "surface_cell": {"a": 5.0, "b": 9.55, "gamma": 73.0}}}, "ground_state": {"method": "r²SCAN", "program": "dft", "energy_above_hull_meV_per_atom": 9, "magnetic_order": "none"}, "notes_on_the_results": {"notes": ["Another cut of this face gives 0.73 J/m², as the mean of its two sides."]}, "run_times": {"this_property": ["The learned potential PET-OMat, first guess at the structure, which DFT may not use (24 atoms): 16 s on 4 vCPUs (Intel Xeon).", "The learned potential PET-OMat, screening and relaxations of candidate slabs, 3 runs (at most 128 atoms): from 1.9 min (1 face) to 18 min (16 faces) on 16 vCPUs (AMD EPYC), summing to 23 min.", "r²SCAN relaxation in a fixed cell (72 atoms, 4 k-points, cell with vacuum, 8 steps): 6 s on one H100 GPU.", "r²SCAN relaxation in a fixed cell, 6 runs (cell with vacuum): from 43 s (48 atoms, 8 k-points, 8 steps) to 2.7 min (72 atoms, 8 k-points, 10 steps) on 16 vCPUs (Intel Xeon), summing to 10 min.", "r²SCAN relaxation in a fixed cell (48 atoms, 8 k-points, cell with vacuum, 8 steps): 1.7 min on 4 vCPUs (AMD EPYC 9R45).", "r²SCAN single point, 5 runs: from 15 s (24 atoms, 48 k-points) to 2.4 min (72 atoms, 9 k-points, cell with vacuum) on 4 vCPUs, summing to 5.2 min.", "r²SCAN single point, 10 runs (cell with vacuum): from 21 s (72 atoms, 4 k-points) to 94 s (120 atoms, 9 k-points) on 16 vCPUs, summing to 7.7 min.", "r²SCAN single point with band energies, 4 runs (cell with vacuum): from 2.2 min (72 atoms, 12 k-points, bands at 22 k-points) to 3.6 min (120 atoms, 9 k-points, bands at 17 k-points) on 16 vCPUs (Intel Xeon), summing to 11 min.", "r²SCAN single point with band energies, 2 runs (24 atoms, bands at 1 k-point): 15 s (32 k-points) and 15 s (30 k-points) on 4 vCPUs (Intel Xeon).", "HSE06 single point with band energies (24 atoms, 32 k-points, bands at 1 k-point): 37 s on 16 vCPUs (AMD EPYC).", "HSE06 single point, 3 runs (cell with vacuum): from 1.9 min (48 atoms, 6 k-points) to 4.3 min (72 atoms, 4 k-points) on 16 vCPUs (Intel Xeon), summing to 8.8 min.", "Together these used 17 vCPU-hours and 6 s of an H100.", "These runs were for 4 cuts of its faces together."]}}